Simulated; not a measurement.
{"reaction": "[Bi(SO₄)(H₂O)₆]⁺ + SO₄²⁻ ⇌ [Bi(SO₄)₂(H₂O)₆]⁻", "what": "Binding of SO₄²⁻, to give Bi(III) with 2 × sulfate, at a net charge of −1", "ligand": {"name": "sulfate", "as_a_neutral_molecule": "H₂SO₄", "SMILES_without_its_movable_protons,_and_with_its_donors_numbered": "[O-:1]S([O-:2])(=[O:3])=[O:4]"}, "about": "An equilibrium in water at 25 °C and infinite dilution, of the sort that decides what wet etches, cleans and polishes dissolve and keep in solution. A complex here has one central atom, and is given in its lowest form found, with whatever number of bound waters that has. Ions and ligands are crossed to fill series, so many of these species would really precipitate, polymerise or react further, or form too slowly to be seen, and none of that is considered.", "series": ["Binding of SO₄²⁻, to give M(III) with 2 × sulfate, at a net charge of −1", "Binding of L, with a charge of −2, to give Bi(III) with 2 × L, at a net charge of −1", "Binding of SO₄²⁻, to give Bi(III) with n × sulfate, at a net charge of +3 − 2n"], "method": {"solvent": "There are two models of the water, both inside a continuum. The fuller one gives each solute 12 explicit outer waters, beyond any that are bound to its centre. The other has no outer waters. The continuum has no hydrogen bonds, and hydrates small or highly charged ions too weakly, so without outer waters a reaction that neutralises charge is often too favourable by many powers of ten.", "structures": "The learned potential OrbMol-v2, with a cheap continuum and corrections from DFT, searched the number of bound waters, the donors, the protons' places, the shape and the conformation. The lowest forms were then relaxed in B3LYP-D4 by PySCF, in C-PCM water with SMD's radii, with def2-SVP on H to F, def2-TZVP on heavier atoms (less the main groups' f functions), and diffuse functions on N, chalcogens and halogens. They were ranked by their free energy in ωB97M-V, the main method, less 8 kJ/mol for each bound water, which is our estimate of its gain from outer waters. The lowest was given outer waters, as were any close second and any likely form with one or two more bound waters, which may last only among outer ones. The lowest of those was then taken, by that method and the potential's vibrations, or by DFT's own where those were in doubt. It's used in every method. The model with no outer waters uses the form from which that cluster was begun, which needn't be its own lowest. Except under its clusters, a species is described below as it is with no outer waters.", "outer_waters": "The learned potential searched about 250 arrangements of the outer waters on that form, and B3LYP-D4 relaxed the whole of the likeliest cluster in which the solute keeps its protons and ligands. Its vibrations are from one-sided differences of DFT's forces, less the potential's estimate of their anharmonic error. A solute X has the chemical potential of X(H₂O)₁₂, less that of (H₂O)₁₂ at a twelfth of the liquid's concentration. One minimum so stands for the liquid's many arrangements. Bound waters may come off as it relaxes, which leaves more than 12 outer ones, and those further ones are subtracted at water's own chemical potential. The solute's conformation isn't searched again among the waters, so it may keep an inner hydrogen bond that they would really open. A free ligand, or an ion with only water's ligands, usually has the mean of two or three independent searches. Any CCSD(T) value with outer waters is ωB97M-V's, plus what CCSD(T) changes in the reaction without them, in which each proton is for this counted as H₃O⁺ less H₂O. There is none if a species has another form among the waters.", "free_energies": "All methods share the terms for nuclear motion: a rigid rotor with B3LYP-D4's unscaled harmonic vibrations, from differences of its forces, with Grimme's free-rotor entropy for modes under about 100 cm⁻¹. Small imaginary wavenumbers, which waters' nearly free turns often give, count as real. The terms include the spin's multiplicity and the symmetry number, which for a complex and its clusters is that of its donors on the nearest ideal polyhedron, halved if it's chiral and its ligand isn't. A linear complex has the whole molecule's, if that is larger. Other forms, conformers and orbital degeneracy aren't counted. Solutes are at 1 mol/L, and water is the pure liquid.", "energies": "Final energies are single points by PySCF, in the def2-TZVPD basis with density fitting, in SMD's continuum of water at 25 °C, with SMD18's radii for Br and I and at least 2 Å for each metal. Elements past Kr have def2's scalar-relativistic core potentials, and there is no other relativity, no spin–orbit coupling and no counterpoise correction. The second continuum is C-PCM, with 1.2 times the van der Waals radii (1.32 Å for H, and at least 2.4 Å for metals) and no surface tensions. The values in a vacuum are on the same structures. There most ions with two or more negative charges don't bind their last electrons, which only the basis holds in.", "water": "With outer waters, a water molecule's chemical potential is the step from (H₂O)₁₂ to (H₂O)₁₃, by the means of about 16 searches of each. Without them, it's that of one molecule in the continuum, at 55.34 mol/L.", "properties": "Charges, spins and Wiberg's bond orders are of ωB97M-V's orbitals in SMD, in intrinsic atomic orbitals that are built on the free atoms' Hartree–Fock orbitals. The frontier levels are that calculation's too, where the lowest empty one is often a diffuse state, and the dipole is about the centre of mass.", "tests": "Of 464 species that were searched again with twice the starts, 13 came out over 14 kJ/mol lower with outer waters, which is 2.5 powers of ten in a constant, and 13 as much higher. The largest fall was 25 kJ/mol. Of 925 searches of outer waters on ions that had several, 1 ended over 25 kJ/mol above their middle one, or the lower of two. Such a stray is left out, but wouldn't be noticed in a complex with a ligand, which nearly always has only one. In 189 reactions with no outer waters, ωB97M-V/def2-QZVPPD was 2.9 kJ/mol from the main method on average (4.2% of their free energies' mean size). In 189 reactions with no outer waters, ωB97M-V by Psi4 was 0.9 kJ/mol from the main method on average (1.3% of their free energies' mean size).", "runs": "The runs below include those on rival forms, whose warnings needn't apply to the forms that are used."}, "results": [{"model": "with 12 outer waters", "equation": "[Bi(SO₄)(H₂O)₆]⁺ + SO₄²⁻ ⇌ [Bi(SO₄)₂(H₂O)₆]⁻", "known_error": "Against 553 binding constants that were measured, or follow from measured constants, ωB97M-V's values with 12 outer waters were 2.5 powers of ten off on average (50% of their mean size), with a mean error of +1.8. The other methods' average misses were: PBE0-D3(BJ) 3.3, r²SCAN-D4 2.9, CCSD(T) 2.5 (on 131). Between like-charged cases that differ only in the ion or the ligand, the 2741 changes were off by 67% of their measured mean size, and 92% of the 1754 of a power of ten or more had the right sign. Within one oxidation state, the 2708 changes were off by 67% of their measured mean size, and 92% of the 1736 of a power of ten or more had the right sign. The check of ωB97M-V, whose marks were 2 powers of ten, 50% and 85%, was missed. For the 270 with a ligand that we class, like this one, as binding by one donor, the mean error was +0.3, with a standard deviation of 1.9. For the 7 with this case's charges, the mean error was +0.3, with a standard deviation of 2.8. For the 3 with this ion, the mean error was +3.4. For the 24 with this ligand, the mean error was +0.9, with a standard deviation of 1.7.", "scatter": "Independent searches of one solute's outer waters scatter by about 6 kJ/mol, which here is a standard deviation of about 1.5 in the value.", "log₁₀ K of binding": {"ωB97M-V": 4.3, "PBE0-D3(BJ)": 3.3, "r²SCAN-D4": 3.5}, "agreement": "The 3 methods agree in sign, and span 1.0, or 23% of ωB97M-V's value. They share the structures and the model of the water, whose errors aren't in that spread."}, {"model": "with no outer waters", "equation": "[Bi(SO₄)(H₂O)₆]⁺ + SO₄²⁻ ⇌ [Bi(SO₄)₂(H₂O)₆]⁻", "known_error": "Against 553 binding constants that were measured, or follow from measured constants, ωB97M-V's values with no outer waters were 9.3 powers of ten off on average (185% of their mean size), with a mean error of +9.3. The other methods' average misses were: PBE0-D3(BJ) 10.0, r²SCAN-D4 10.1, LC-ωPBE-D3(BJ) 10.4, CCSD(T) 9.1 (on 188). Between like-charged cases that differ only in the ion or the ligand, the 2741 changes were off by 121% of their measured mean size, and 93% of the 1754 of a power of ten or more had the right sign. Within one oxidation state, the 2708 changes were off by 120% of their measured mean size, and 93% of the 1736 of a power of ten or more had the right sign. The check of ωB97M-V, whose marks were 2 powers of ten, 50% and 85%, was missed. For the 270 with a ligand that we class, like this one, as binding by one donor, the mean error was +6.9, with a standard deviation of 5.1. For the 7 with this case's charges, the mean error was +9.1, with a standard deviation of 3.3. For the 3 with this ion, the mean error was +9.9. For the 24 with this ligand, the mean error was +8.6, with a standard deviation of 3.5.", "log₁₀ K of binding": {"ωB97M-V": 9.6, "PBE0-D3(BJ)": 10.0, "r²SCAN-D4": 11.3, "LC-ωPBE-D3(BJ)": 8.9}, "agreement": "The 4 methods agree in sign, and span 2.4, or 25% of ωB97M-V's value. They share the structures and the model of the water, whose errors aren't in that spread.", "in_another_continuum": {"ωB97M-V in C-PCM": 21.0}}], "free_energy's_parts_kJ_per_mol": {"ωB97M-V energy in a vacuum": -1205.8, "ωB97M-V SMD solvation": 1093.8, "B3LYP-D4 nuclear motion, with spin and symmetry": 57.3, "total with no outer waters": -54.7, "ωB97M-V change to the model with outer waters": 30.3, "total with 12 outer waters": -24.5}, "species": [{"species": "[Bi(SO₄)(H₂O)₆]⁺", "spin": "singlet", "coordination_number": 7, "shape": "capped trigonal prismatic", "opposite_each_other": ["H₂O and H₂O", "H₂O and sulfuryl O of SO₄"], "bonds_to_the_centre": [{"donor": "sulfuryl O of SO₄", "B3LYP-D4_lengths_Å": [2.311], "ωB97M-V_bond_orders": [0.4]}, {"donor": "H₂O", "B3LYP-D4_lengths_Å": [2.425, 2.433, 2.5, 2.539, 2.559, 2.608], "ωB97M-V_bond_orders": [0.3, 0.3, 0.24, 0.22, 0.21, 0.18]}], "ωB97M-V_charges_e": {"Bi": 1.85, "SO₄": -1.54, "H₂O, on average": 0.12}, "most_positive_proton": {"on": "O", "ωB97M-V_charge_e": 0.435, "B3LYP-D4_bond_length_Å": 0.973}, "ωB97M-V_levels_eV": {"highest filled": -10.192, "lowest empty": 0.485}, "ωB97M-V_dipole_D": 28.55, "ωB97M-V_SMD_solvation_energy_kJ_per_mol": -610.5, "B3LYP-D4_zero_point_energy_kJ_per_mol": 426.0, "symmetry_number": 0.5, "searched": {"relaxations by the learned potential": 660, "constitutions ranked by DFT": 84, "forms that DFT began to relax": 17}, "other_forms": [{"form": "[Bi(SO₄)(H₂O)₇]⁺", "spin": "singlet", "shape": "dodecahedral", "donors": {"sulfuryl O of SO₄": 1, "H₂O": 7}, "free_energy_above_it_with_no_outer_waters_kJ_per_mol": {"ωB97M-V": 1.0, "PBE0-D3(BJ)": 7.6, "r²SCAN-D4": -0.1, "LC-ωPBE-D3(BJ)": 7.3}}, {"form": "[Bi(SO₄)(H₂O)₆]⁺", "spin": "singlet", "shape": "square antiprismatic", "donors": {"sulfuryl O of SO₄": 2, "H₂O": 6}, "free_energy_above_it_with_no_outer_waters_kJ_per_mol": {"ωB97M-V": 0.2, "PBE0-D3(BJ)": 7.7, "r²SCAN-D4": 3.7, "LC-ωPBE-D3(BJ)": 4.3}}], "forms_compared_with_outer_waters": {"about": "Each is from its own search, and as DFT left it. Their free energies are by ωB97M-V and the learned potential's vibrations, and are unsure by about 10 kJ/mol. ", "forms": [{"form": "[Bi(SO₄)(H₂O)₆]⁺", "spin": "singlet", "shape": "capped trigonal prismatic", "donors": {"sulfuryl O of SO₄": 1, "H₂O": 6}, "free_energy_kJ_per_mol": 0}, {"form": "[Bi(SO₄)(H₂O)₇]⁺", "spin": "singlet", "shape": "dodecahedral", "donors": {"sulfuryl O of SO₄": 1, "H₂O": 7}, "free_energy_kJ_per_mol": 1}]}, "its_clusters_with_outer_waters": [{"hydrogen_bonds_given_to_the_outer_waters": 10, "hydrogen_bonds_taken_from_them": 7, "ωB97M-V_charge_on_them_e": 0.36, "B3LYP-D4_bonds_to_the_centre_Å": {"sulfuryl O of SO₄": [2.341], "H₂O": [2.395, 2.438, 2.512, 2.543, 2.552, 2.61]}, "ωB97M-V_chemical_potential_less_that_with_no_outer_waters_kJ_per_mol": -28.2}]}, {"species": "SO₄²⁻", "spin": "singlet", "ωB97M-V_most_negative_donor's_charge_e": -1.14, "ωB97M-V_levels_eV": {"highest filled": -9.054, "lowest empty": 1.174}, "ωB97M-V_dipole_D": 0.01, "ωB97M-V_SMD_solvation_energy_kJ_per_mol": -984.4, "B3LYP-D4_zero_point_energy_kJ_per_mol": 39.5, "symmetry_number": 12, "searched": {"relaxations by the learned potential": 176, "constitutions ranked by DFT": 1, "forms that DFT began to relax": 1}, "its_clusters_with_outer_waters": [{"hydrogen_bonds_given_to_the_outer_waters": 0, "hydrogen_bonds_taken_from_them": 10, "ωB97M-V_charge_on_them_e": -0.57, "ωB97M-V_chemical_potential_less_that_with_no_outer_waters_kJ_per_mol": -30.4}, {"hydrogen_bonds_given_to_the_outer_waters": 0, "hydrogen_bonds_taken_from_them": 9, "ωB97M-V_charge_on_them_e": -0.55, "ωB97M-V_chemical_potential_less_that_with_no_outer_waters_kJ_per_mol": -24.2}, {"hydrogen_bonds_given_to_the_outer_waters": 0, "hydrogen_bonds_taken_from_them": 10, "ωB97M-V_charge_on_them_e": -0.57, "ωB97M-V_chemical_potential_less_that_with_no_outer_waters_kJ_per_mol": -30.1}]}, {"species": "[Bi(SO₄)₂(H₂O)₆]⁻", "spin": "singlet", "coordination_number": 8, "shape": "distorted dodecahedral", "bonds_to_the_centre": [{"donor": "sulfuryl O of SO₄", "B3LYP-D4_lengths_Å": [2.438, 2.466], "ωB97M-V_bond_orders": [0.28, 0.27]}, {"donor": "H₂O", "B3LYP-D4_lengths_Å": [2.403, 2.404, 2.599, 2.606, 2.613, 2.617], "ωB97M-V_bond_orders": [0.33, 0.33, 0.18, 0.18, 0.18, 0.17]}], "ωB97M-V_charges_e": {"Bi": 1.78, "SO₄, on average": -1.6, "H₂O, on average": 0.07}, "most_positive_proton": {"on": "O", "ωB97M-V_charge_e": 0.427, "B3LYP-D4_bond_length_Å": 0.971}, "ωB97M-V_levels_eV": {"highest filled": -9.92, "lowest empty": 0.58}, "ωB97M-V_dipole_D": 30.48, "ωB97M-V_SMD_solvation_energy_kJ_per_mol": -501.1, "B3LYP-D4_zero_point_energy_kJ_per_mol": 473.2, "symmetry_number": 1.0, "searched": {"relaxations by the learned potential": 308, "constitutions ranked by DFT": 32, "forms that DFT began to relax": 9}, "other_forms": [{"form": "[Bi(SO₄)₂(H₂O)₅]⁻", "spin": "singlet", "shape": "square antiprismatic", "donors": {"sulfuryl O of SO₄": 3, "H₂O": 5}, "free_energy_above_it_with_no_outer_waters_kJ_per_mol": {"ωB97M-V": 2.3, "PBE0-D3(BJ)": 7.6, "r²SCAN-D4": 6.1, "LC-ωPBE-D3(BJ)": 3.3}}, {"form": "[Bi(SO₄)₂(H₂O)₄]⁻", "spin": "singlet", "shape": "pentagonal bipyramidal", "donors": {"sulfuryl O of SO₄": 3, "H₂O": 4}, "free_energy_above_it_with_no_outer_waters_kJ_per_mol": {"ωB97M-V": -0.4, "PBE0-D3(BJ)": 4.7, "r²SCAN-D4": 7.2, "LC-ωPBE-D3(BJ)": -2.3}}], "B3LYP-D4_harmonic_wavenumbers_cm⁻¹": "33i 37 41 46 48 55 58 66 72 85 92 112 118 128 133 141 144 154 171 179 182 185 189 192 203 207 232 242 271 303 327 402 411 416 419 428 432 443 454 493 502 510 525 576 577 583 586 604 610 671 679 907 917 925 938 979 991 992 1024 1054 1063 1141 1144 1558 1558 1561 1563 1591 1594 3165 3178 3182 3196 3707 3712 3721 3730 3809 3810 3813 3816", "B3LYP-D4_atoms_Å": "Bi 0.000 0.000 0.000; O -2.112 1.213 -0.103; S -2.786 1.884 -1.288; O -1.855 2.925 -1.801; O -4.051 2.470 -0.844; O -3.003 0.843 -2.328; O 1.835 -0.696 -1.494; S 1.988 -0.484 -2.990; O 1.958 0.983 -3.238; O 0.825 -1.134 -3.654; O 3.253 -1.075 -3.429; O 0.565 1.996 -1.213; O -0.233 1.653 1.993; O -1.891 -1.184 1.346; O 2.372 0.447 1.001; O -1.140 -0.993 -1.869; O 0.721 -2.495 0.322; H -1.696 -1.260 2.294; H -0.500 -1.086 -2.630; H 1.094 -2.675 1.200; H -0.275 2.443 -1.516; H 0.495 2.296 2.006; H 2.906 0.023 0.305; H 2.549 -0.063 1.808; H 1.084 1.745 -2.030; H -1.869 -0.377 -2.161; H 1.483 -2.489 -0.286; H -1.023 2.163 1.745; H -2.597 -0.517 1.280", "its_clusters_with_outer_waters": [{"hydrogen_bonds_given_to_the_outer_waters": 8, "hydrogen_bonds_taken_from_them": 13, "ωB97M-V_charge_on_them_e": -0.08, "B3LYP-D4_bonds_to_the_centre_Å": {"sulfuryl O of SO₄": [2.389, 2.41], "H₂O": [2.49, 2.529, 2.537, 2.569, 2.599, 2.644]}, "ωB97M-V_chemical_potential_less_that_with_no_outer_waters_kJ_per_mol": -26.2}], "the_first_cluster's_B3LYP-D4_atoms_Å": "Bi 0.000 0.000 0.000; O -2.129 1.067 -0.189; S -2.860 1.861 -1.232; O -2.113 3.123 -1.461; O -4.217 2.119 -0.710; O -2.913 1.063 -2.482; O 1.633 -0.507 -1.698; S 1.784 -0.363 -3.179; O 1.466 1.052 -3.546; O 0.807 -1.265 -3.838; O 3.170 -0.694 -3.533; O 0.476 2.109 -1.235; O 0.020 1.771 1.806; O -1.707 -1.057 1.602; O 2.468 0.087 0.944; O -1.244 -1.031 -1.956; O 0.694 -2.412 0.677; H -1.388 -0.811 2.500; H -0.638 -1.172 -2.722; H 0.998 -2.290 1.606; H -0.354 2.616 -1.393; H 0.924 2.179 1.863; H 3.088 -0.340 0.309; H 2.415 -0.501 1.735; H 0.835 1.875 -2.126; H -1.923 -0.376 -2.254; H 1.493 -2.765 0.193; H -0.599 2.532 1.606; H -2.603 -0.648 1.520; O 3.528 2.783 -4.227; H 4.330 2.241 -4.284; H 2.820 2.146 -3.986; O -4.201 3.477 1.752; H -4.358 2.791 2.419; H -4.297 3.010 0.892; O 1.748 -1.519 3.059; H 2.250 -1.964 3.758; H 1.026 -1.011 3.504; O -1.494 3.913 1.228; H -1.607 3.809 0.260; H -2.413 3.812 1.568; O -4.296 0.008 1.498; H -4.991 -0.640 1.307; H -4.337 0.646 0.760; O 4.284 -1.117 -0.902; H 4.047 -0.892 -1.827; H 5.252 -1.099 -0.860; O -0.393 -0.021 3.795; H -0.267 0.778 3.225; H -0.703 0.293 4.657; O 0.983 -3.865 -2.752; H 0.921 -2.996 -3.203; H 0.196 -3.883 -2.162; O -1.100 1.671 -4.578; H -1.716 1.484 -3.841; H -0.218 1.427 -4.231; O 2.584 2.661 1.769; H 2.768 1.740 1.464; H 3.019 2.736 2.632; O 2.767 -3.473 -0.657; H 2.257 -3.605 -1.493; H 3.361 -2.706 -0.812; O -1.204 -3.656 -0.939; H -1.473 -2.802 -1.335; H -0.625 -3.369 -0.202"}], "run_times": ["a search by a learned potential (OrbMol-v2, with a cheap continuum), with single points by B3LYP-D4 in C-PCM water in PySCF (21 atoms): 357 s on 16 vCPUs (AMD EPYC).", "relaxation of the likeliest forms by B3LYP-D4 in C-PCM water, in PySCF, 2 runs (21 to 24 atoms): 759 to 860 s each on 8 vCPUs (AMD EPYC, Intel Xeon).", "a search by a learned potential (OrbMol-v2, with a cheap continuum), with single points and forces by B3LYP-D4 in C-PCM water in PySCF, 3 runs (24 to 29 atoms): 514 to 1,135 s each on 16 vCPUs (AMD EPYC, Intel Xeon).", "relaxation of the likeliest forms by B3LYP-D4 in C-PCM water, in PySCF, 2 runs (27 to 29 atoms): 1,218 to 1,490 s each on 16 vCPUs (AMD EPYC).", "a search by a learned potential (OrbMol-v2, with a cheap continuum), with single points by B3LYP-D4 in C-PCM water in PySCF, 2 runs (3 to 5 atoms): 18 to 42 s each on 8 vCPUs (AMD EPYC).", "relaxation of the likeliest forms by B3LYP-D4 in C-PCM water, in PySCF, 2 runs (3 to 5 atoms): 17 to 28 s each on 4 vCPUs (AMD EPYC).", "vibrations by B3LYP-D4 in C-PCM water, in PySCF, 2 runs (3 to 5 atoms): 5 to 33 s each on 4 vCPUs (AMD EPYC).", "def2-TZVPD single points in PySCF, in four functionals in SMD water, and in ωB97M-V also in C-PCM and a vacuum, 9 runs (3 to 24 atoms): 11 to 1,171 s each on 4 vCPUs (AMD EPYC).", "def2-TZVPD single points in PySCF, in four functionals in SMD water, and in ωB97M-V also in C-PCM and a vacuum, 7 runs (23 to 29 atoms): 621 to 2,280 s each on 8 vCPUs (AMD EPYC, Intel Xeon).", "vibrations by B3LYP-D4 in C-PCM water, in PySCF, 5 runs (23 to 27 atoms): 722 to 2,101 s each on 16 vCPUs (AMD EPYC, Intel Xeon).", "a search of outer waters by a learned potential (OrbMol-v2, with a cheap continuum), 6 runs (41 to 65 atoms): 677 to 1,794 s each on 32 vCPUs (AMD EPYC, Intel Xeon).", "relaxation with outer waters by B3LYP-D4 in C-PCM water, in PySCF, 3 runs (60 to 65 atoms): 979 to 1,182 s each on 32 vCPUs (AMD EPYC, Intel Xeon).", "def2-TZVPD single points in PySCF, in three functionals in SMD water, 2 runs (60 to 63 atoms): 1,112 to 1,376 s each on 32 vCPUs (AMD EPYC, Intel Xeon).", "vibrations with outer waters by B3LYP-D4 in C-PCM water, in PySCF, 11 runs (41 to 65 atoms): 1,433 to 3,484 s each on 32 vCPUs (AMD EPYC, Intel Xeon).", "relaxation with outer waters by B3LYP-D4 in C-PCM water, in PySCF, 3 runs (41 atoms): 546 to 850 s each on 16 vCPUs (AMD EPYC, Intel Xeon).", "def2-TZVPD single points in PySCF, in three functionals in SMD water, 3 runs (41 atoms): 486 to 652 s each on 16 vCPUs (AMD EPYC).", "vibrations by B3LYP-D4 in C-PCM water, in PySCF (29 atoms): 1,047 s on 32 vCPUs (AMD EPYC).", "def2-TZVPD single points in PySCF, in three functionals in SMD water (65 atoms): 1,231 s on 60 vCPUs (AMD EPYC)."]}